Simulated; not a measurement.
{"formula": "MnTiSe3", "space_group": "P2_1/m", "property": "relaxed structure and formation energy", "method": {"name": "r²SCAN+rVV10", "program": "dft", "known_error": "On layered crystals in our tests, it missed measured formation enthalpies by 0.08 eV per atom and volumes by 1.9% on average. Its competing phases and elements may have used any of our builds. Put on one zero, their energies agreed within 0.13 meV per atom in nine of ten, but about one magnetic run in fifty ended in another state."}, "notes": ["A learned potential took the relaxation's first steps, and DFT finished it. No distortion of lower symmetry was looked for, except any that an order of spins or orbitals brings, so the crystal may be unstable against one.", "The hull is built from a list of measured and predicted phases of these elements, in the same method. Most of those were relaxed by a learned potential and then loosely by DFT, which in a few left the potential's cell as it was.", "In our tests the cohesive energies of 22 transition metals missed by 0.4 eV per atom on average, and a compound carries its elements' errors in proportion.", "A label such as Se1 counts that element's sites, in the structure's order.", "The formation energy is relative to antiferromagnetic δ-Mn (lower in r²SCAN+rVV10 than its usual form), ω-Ti (lower in r²SCAN+rVV10 than its usual form) and trigonal Se.", "Our list of phases has no other structure of this formula, so none was compared.", "Its gap is called direct or indirect in the zone of the magnetic cell, which is twice as large as the crystal's primitive cell and folds its bands.", "Without a U, the gap in r²SCAN+rVV10 of a compound with moments on an open d shell can be several times too narrow.", "r²SCAN+rVV10 can choose the wrong magnetic order, or give one to a crystal that really has none."], "values": {"formation_energy_eV_per_atom": -1.071, "energy_above_hull_meV_per_atom": 84, "cohesive_energy_eV_per_atom": 4.37, "band_gap_eV": 0.33, "gap_is_direct": true, "least_direct_gap_eV": 0.33, "density_g_per_cm3": 5.18, "volume_Å3_per_atom": 21.77, "magnetic_order": "antiferromagnetic", "kind_of_order_is_decided_in_this_method": true, "net_moment_μB_per_formula_unit": 0.0, "dimensions_of_bonding": 2, "is_polar": false, "nearest_neighbours_Å": {"Ti–Se": 2.37, "Mn–Se": 2.56}, "neighbours": {"Mn": "6 Se at 2.56 to 2.78 Å [MnSe₆ octahedron, angles 83 to 94°]", "Ti": "6 Se at 2.37 to 2.89 Å [TiSe₆ octahedron, uneven bonds, angles 79 to 98°]", "Se1": "2 Ti at 2.50 Å and 1 Mn at 2.58 Å", "Se2": "3 Ti (2 at 2.68 and 1 at 2.89 Å) and 3 Mn (1 at 2.74 and 2 at 2.78 Å)", "Se3": "1 Ti at 2.37 Å and 2 Mn at 2.56 Å"}, "shortest_distances_of_other_pairs_Å": {"Mn–Ti": 3.54, "Mn–Mn": 3.67, "Ti–Ti": 3.67}, "lowest_mixture_of_other_formulas": [{"formula": "TiSe2", "space_group": "P-3m1", "share_of_atoms": 0.6, "formation_energy_eV_per_atom": -1.304, "structure_is_from": "the Materials Project"}, {"formula": "MnSe", "space_group": "P6_3/mmc", "share_of_atoms": 0.4, "formation_energy_eV_per_atom": -0.93, "structure_is_from": "the Materials Project"}], "energy_above_that_mixture_meV_per_atom": 84}, "structure": {"cell": {"a": 6.441, "b": 3.667, "c": 9.453, "beta": 102.85}, "sites": [["Mn", "2e", 0.1368, 0.25, 0.1823], ["Ti", "2e", 0.3275, 0.25, 0.8036], ["Se", "2e", 0.5278, 0.25, 0.3259], ["Se", "2e", 0.7385, 0.25, 0.0038], ["Se", "2e", 0.9754, 0.25, 0.661]], "relaxed_in": "r²SCAN+rVV10", "before_relaxation": {"source": "a calculated one from the Alexandria database", "space_group": "P2_1/m", "cell": {"a": 6.431, "b": 3.672, "c": 9.934, "beta": 102.59}, "sites": [["Mn", "2e", 0.1284, 0.25, 0.1802], ["Ti", "2e", 0.3299, 0.25, 0.8147], ["Se", "2e", 0.517, 0.25, 0.3088], ["Se", "2e", 0.7453, 0.25, 0.0034], ["Se", "2e", 0.979, 0.25, 0.6693]]}}, "notes_on_the_results": {"notes": ["Through its 6 Se, Mn shares edges with 4 Mn and 5 Ti, and corners with 3 Ti. Through its 6 Se, Ti shares edges with 5 Mn and 4 Ti, and corners with 3 Mn.", "The strongest bonds, judged by their lengths, form layers, and the shortest contact between those is Se–Se at 3.63 Å."]}, "run_times": {"relaxation_and_ground_state": ["The learned potential PET-OMat, first guess at the structure, which DFT may not use (10 atoms): 10 s on 4 vCPUs (AMD EPYC).", "r²SCAN+rVV10 single point (10 atoms, 48 k-points, spin-polarised): 16 s on 4 vCPUs (AMD EPYC).", "r²SCAN+rVV10 single point, 26 runs (spin-polarised, light settings): from 10 s (10 atoms, 216 k-points) to 32 s (40 atoms, 54 k-points) on 16 vCPUs (AMD EPYC), summing to 7.1 min.", "r²SCAN+rVV10 relaxation, 7 runs (spin-polarised): from 22 s (10 atoms, 392 k-points, 2 steps) to 67 s (20 atoms, 216 k-points, 2 steps) on 16 vCPUs (AMD EPYC), summing to 4.6 min.", "r²SCAN+rVV10 single point with band energies, 2 runs (20 atoms, 216 k-points, spin-polarised): 48 s (bands at 17 k-points) and 79 s (bands at 98 k-points) on 16 vCPUs (AMD EPYC).", "Together these used 3.7 vCPU-hours."]}}